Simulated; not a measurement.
{"formula": "Ba4Ir3NbO12", "space_group": "R-3m", "property": "band gap under pressure", "method": {"name": "r²SCAN, from cells of slightly less and more volume with the shape and atoms relaxed, at 0 K", "program": "dft", "known_error": "In our tests of r²SCAN on nine mostly stiff crystals without moments, the gap's dE/d ln V was on average 1.0 eV from the measured one and its dE/dP 7 meV per GPa, though a soft crystal's error per GPa can be many times that."}, "notes": ["The slopes leave out spin–orbit coupling, which can change them."], "caution": "The crystal's structure or ground state is in some doubt; see the notes after the results.", "values": {"gap_slope_with_pressure_meV_per_GPa": 10.8, "gap_slope_with_log_volume_eV": -1.56, "least_direct_gap_slope_with_log_volume_eV": -2.64, "hydrostatic_bulk_modulus_GPa": 145}, "structure": {"cell": {"a": 5.784, "c": 28.605}, "sites": [["Ba", "6c", 0, 0, 0.2143], ["Ba", "6c", 0, 0, 0.3707], ["Ir", "3a", 0, 0, 0], ["Ir", "6c", 0, 0, 0.0877], ["Nb", "3b", 0, 0, 0.5], ["O", "18h", 0.1599, 0.8401, 0.9563], ["O", "18h", 0.1637, 0.8363, 0.5394]], "relaxed_in": "r²SCAN", "starting_structure": "a guess, made by putting other elements into another crystal's structure, and relaxing or resizing it with learned potentials"}, "ground_state": {"method": "r²SCAN", "program": "dft", "energy_above_hull_meV_per_atom": 0, "band_gap_eV": 0.28, "band_gap_with_spin_orbit_eV": 0.36, "magnetic_order": "none"}, "notes_on_the_results": {"notes": ["With 1% less and more volume (steps of 0.01 in ln V), and the shape and atoms relaxed, the pressure changes by +1.48 and −1.41 GPa, which is a bulk modulus of 145 GPa. Each 1% of volume changes a by 0.38% and c by 0.24%.", "The r²SCAN gap changes by +16 meV when squeezed and by −15 meV when stretched, so dE/d ln V is −1.56 eV and dE/dP is 10.8 meV per GPa.", "The least direct gap changes by +27 meV when squeezed and by −26 meV when stretched, so its dE/d ln V is −2.64 eV and its dE/dP is 18.2 meV per GPa.", "The remaining notes are on the crystal's structure and ground state.", "In r²SCAN, a gap as narrow as this crystal's is often half the real one, or less."]}, "run_times": {"this_property": ["r²SCAN relaxation in a fixed cell, 5 runs (20 atoms, 196 k-points): from 14 s (2 steps) to 27 s (6 steps) on 16 vCPUs (AMD EPYC), summing to 89 s.", "r²SCAN single point with band energies, 3 runs (20 atoms, 108 k-points, bands at 69 k-points): 11 to 13 s each on 16 vCPUs (AMD EPYC), summing to 36 s.", "Together these used 33 vCPU-minutes."]}}